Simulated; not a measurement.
{"formula": "Co2NiGa", "space_group": "Cmcm", "property": "altermagnetism and spin splitting", "method": {"name": "r²SCAN", "program": "dft", "known_error": "Its classing of a given order agreed with a second analysis for all 137 antiferromagnets in our tests, so it is as sure as the calculated order and structure."}, "notes": ["The remaining notes are on the crystal's structure and ground state.", "r²SCAN puts the magnetic metals Cr, Fe and Co too low in energy beside many of their compounds, so one that has been made can seem unstable, most of all where that element is among its competing phases.", "r²SCAN can give a metal moments that are too large, or that the real one lacks, and can choose the wrong order."], "values": {"is_altermagnet": false, "largest_spin_moment_within_a_sphere_μB": 1.84, "best_other_order_less_best_altermagnet_meV_per_magnetic_atom": -357}, "structure": {"cell": {"a": 4.886, "b": 9.06, "c": 4.113}, "sites": [["Co", "8g", 0.2491, 0.0694, 0.25], ["Ni", "4c", 0, 0.3264, 0.25], ["Ga", "4c", 0, 0.819, 0.25]], "relaxed_in": "r²SCAN", "starting_structure": "a calculated one from the Open Quantum Materials Database"}, "ground_state": {"method": "r²SCAN", "program": "dft", "energy_above_hull_meV_per_atom": 84, "magnetic_order": "antiferromagnetic"}, "notes_on_the_results": {"notes": ["In the calculated order, spins are parallel out to 3.43 Å, and opposed in all of the Co–Co pairs at 3.87 Å and in none at 4.11 Å. The real crystal's pattern can be another.", "It isn't an altermagnet, since a translation takes one spin's atoms to the other's, which makes the two spins' bands the same at every k-point. Of the orders that were searched, the best altermagnet lies 357 meV per Co higher. That compares the best order of each sort on the structure and k-points of the search's rougher runs, and so leaves out what each gains by relaxing."]}}